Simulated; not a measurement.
{"material": "amorphous SiO₂/largely crystalline HfO₂ with an oxide layer of 50% Al and 50% Mg, at 3.6×10¹⁴ cations/cm²", "family": "thinner and thicker dipole layers between amorphous silica and largely crystalline hafnia", "design": {"dopant": "Mg", "codopant": "Al", "share": 50, "cations": 4}, "added_cations_1e14_per_cm2": {"Al": 1.81, "Mg": 1.81}, "method": "Learned potentials made this structure. NEP89 quenched the two films, and PET-MAD relaxed them, and then, with every mass set to 25 u, melted the middle of the stack at 5000 K, held it at 3200 K for 4.5 ps, cooled it to 1400 K in 9 ps and then to 100 K, and relaxed it. r²SCAN at 500 eV (PAW, Γ point, dipole correction) then relaxed it for up to 12 steps, towards 0.12 eV/Å. Atoms tagged 0 stayed where the potentials put them, and those tagged 2 moved as one body. The undoped stacks' and crystalline oxides' values were calculated beforehand in the DFT code, with the same PAW files. A threshold shift is the vacuum step of a blank, which is the same stack with a layer of HfO₂, less this stack's. The blank's layer has as many cations as this one. What HSE06 adds to the blank is taken from a blank with eight. No cell was tested for whether bonds still join the silica to the hafnia.", "check_against_measurements": "At this dose the method failed its check. With La, Al and Y, mean shifts from the blank were 0.165 V off, where predicting no shift gives 0.166, though the three came out in the measured order. From the stack with no layer, which wasn't the check's zero, they were 0.05 V off. The measured values were interpolated or scaled from other doses, and the other elements and quantities are unchecked at this one. Measured with Al alone, in other stacks: +40 mV for each 10¹⁴/cm² (Suarez-Segovia et al., IEEE Electron Device Letters), and +0.12 V for 0.56 nm of its oxide (Zheng et al., IEEE Transactions on Electron Devices, 2022). Measured with Mg alone, in other stacks: −0.2 V (Ritzenthaler et al., ICICDT 2015) and −0.5 V (Sato et al., VLSI Symposium 2008), both at unknown doses.", "limits": "There is no silicon channel, gate metal or fixed charge, and the layer was put at the interface by hand. The potentials have no explicit long-range electrostatics. PET-MAD's energies favour large dipoles more than r²SCAN's do, so it probably exaggerates differences between layers. The slab's free faces can set its gap. The melt's height is fixed by an assumed volume for each oxide, which the added thickness mostly repeats.", "note": "This is one small glass. Its step scatters from glass to glass by 0.6 to 1.2 V, depending on the layer, so only the mean of many is a prediction. A state's shares are as the DFT code divides it among the atoms, and another division would give other shares.", "zero_of_the_shifts": "The blank only adds HfO₂ to HfO₂, which should shift nothing, yet its vacuum step lies 0.21 ± 0.05 V from that of the stack with no layer, for an unknown cause. So the zero of these shifts is unsure by about that much, and those from the blank were mostly more negative than the measured ones. This layer's mean shift is negative from the blank and positive from the stack with no layer, so the calculation doesn't show which way it moves a threshold.", "threshold_shift_of_all_cells_V": {"mean": -0.054, "standard_error": 0.075, "cells": 126, "mean_from_the_stack_with_no_layer": 0.156}, "r2SCAN": {"vacuum_step_hafnia_less_silica_eV": -1.22, "slab_gap_eV": 3.289, "highest_filled_state_shares": {"Si": 0.04, "O": 0.94, "Hf": 0.0, "Al": 0.0, "Mg": 0.01}, "lowest_empty_state_shares": {"Si": 0.0, "O": 0.42, "Hf": 0.56, "Al": 0.01, "Mg": 0.0}, "threshold_shift_V": 0.554, "largest_force_left_eV_per_angstrom": 0.106, "dopants": {"Al": {"effective_coordination_number": 4.36, "oxygen_bond_angstrom": 1.806, "share_of_its_oxygens_on_Si": 0.56, "share_of_its_oxygens_on_Hf": 1.0}, "Mg": {"effective_coordination_number": 4.15, "oxygen_bond_angstrom": 2.016, "share_of_its_oxygens_on_Si": 0.89, "share_of_its_oxygens_on_Hf": 0.67}}, "Si_O_Si_bridges": 40, "oxygens_on_one_Si": 16, "O_O_bonds": 0}, "structure_from_the_learned_potentials": {"cell_angstrom": [10.5, 10.5, 27.0], "elements": "Si O Si O O O O O O Si O O Si O O O Si O O O Si O O O Si O O O O O Si O Si Si Si Si Si Si O O O O O Si Si O O O Si O O Si O Si Si O O Si O Si O O O O Si O O O O O Si O O O O Hf O O O O Hf O O Hf O Hf Hf O O O O O Hf O Hf O Hf O Hf Hf Hf O Hf O Hf O Hf O Hf O O Hf O O Hf O Hf O O O O O O Hf Hf Hf Hf O O O O Hf O O O O O O O O O Hf O O O O O Al Mg O Mg Al O", "tags": "110101100111101110000000111110101111000111001001001010011001101110010001122221121222121211112112111212122211222112112211121112211222222211112212111111111", "positions_angstrom": [[7.018, 5.7, 11.542], [1.026, 9.335, 14.451], [9.562, 9.841, 6.3], [0.24, 8.912, 11.865], [8.583, 8.67, 5.692], [7.994, 4.465, 11.224], [2.47, 1.137, 16.359], [3.155, 3.699, 7.855], [9.185, 4.072, 5.595], [3.797, 5.492, 11.228], [1.214, 10.122, 9.74], [2.573, 7.826, 16.728], [7.794, 8.097, 9.515], [2.905, 9.26, 7.587], [3.687, 8.893, 10.07], [5.425, 5.412, 11.477], [2.397, 9.035, 9.111], [1.441, 1.63, 7.29], [7.373, 2.01, 5.774], [2.531, 6.176, 7.305], [7.741, 3.559, 6.226], [5.068, 5.57, 7.584], [2.299, 7.861, 5.364], [6.284, 1.317, 8.046], [4.052, 0.959, 15.878], [1.233, 2.922, 9.515], [9.382, 8.423, 9.6], [2.858, 4.318, 11.731], [6.826, 0.05, 12.746], [8.574, 0.166, 7.317], [6.178, 9.919, 11.426], [7.752, 3.458, 7.882], [3.692, 8.433, 11.632], [6.83, 2.554, 8.942], [4.726, 2.004, 10.87], [7.608, 10.445, 14.193], [7.122, 0.737, 6.789], [2.515, 6.272, 5.687], [0.587, 4.054, 7.31], [2.754, 9.385, 12.502], [3.151, 1.788, 11.176], [3.563, 5.715, 9.657], [2.121, 0.061, 5.386], [1.067, 1.28, 5.722], [1.216, 9.754, 12.911], [4.037, 5.784, 5.21], [10.129, 0.573, 5.387], [1.404, 7.789, 9.548], [3.575, 5.255, 8.139], [0.416, 9.106, 6.811], [7.275, 6.165, 13.119], [7.108, 8.424, 6.39], [7.179, 8.906, 14.642], [5.492, 5.781, 6.024], [1.964, 9.177, 6.261], [7.14, 9.339, 10.306], [5.298, 0.504, 10.682], [1.657, 3.068, 8.027], [7.347, 8.009, 7.95], [8.394, 2.91, 11.472], [7.405, 6.801, 10.401], [6.373, 9.893, 6.231], [3.366, 6.906, 11.933], [9.948, 2.54, 11.737], [0.293, 8.768, 10.25], [0.985, 2.749, 5.012], [1.237, 5.369, 5.139], [5.412, 2.958, 9.711], [6.233, 7.219, 5.758], [6.572, 4.59, 5.698], [0.334, 4.105, 5.71], [5.276, 8.662, 12.095], [0.361, 9.779, 17.504], [2.414, 8.287, 20.167], [0.652, 3.354, 21.982], [4.163, 7.173, 20.454], [5.909, 5.767, 19.968], [10.056, 1.836, 16.009], [8.16, 4.343, 16.939], [7.668, 0.547, 21.919], [6.683, 2.657, 16.829], [4.159, 3.358, 21.98], [0.658, 0.545, 21.925], [4.157, 1.922, 20.456], [6.892, 1.17, 15.051], [0.663, 7.171, 20.46], [9.474, 5.671, 17.815], [7.655, 3.356, 21.978], [6.495, 6.185, 15.864], [7.779, 2.472, 12.916], [0.635, 1.999, 18.307], [8.251, 9.908, 17.029], [9.406, 4.506, 21.555], [5.006, 1.557, 17.013], [5.979, 6.064, 17.921], [2.402, 0.51, 19.97], [9.546, 0.754, 17.788], [0.611, 4.596, 17.412], [8.075, 5.131, 14.93], [2.405, 4.505, 21.555], [1.208, 2.852, 16.534], [5.907, 3.038, 20.16], [1.732, 9.612, 16.238], [4.156, 5.797, 21.922], [0.653, 1.92, 20.453], [4.17, 8.606, 21.982], [7.674, 8.192, 16.517], [0.521, 6.961, 18.339], [5.908, 4.507, 21.549], [7.663, 8.606, 21.98], [5.914, 8.29, 20.159], [4.625, 5.044, 15.45], [9.472, 3.969, 14.34], [9.406, 5.766, 19.975], [2.217, 6.031, 17.81], [5.182, 2.603, 12.309], [9.416, 9.758, 21.551], [9.417, 8.288, 20.167], [6.401, 3.711, 14.916], [4.321, 1.652, 14.431], [5.462, 4.227, 17.34], [0.668, 8.603, 21.988], [4.119, 6.604, 18.319], [3.026, 2.82, 13.05], [10.028, 2.097, 13.794], [7.659, 1.922, 20.449], [5.916, 9.755, 21.55], [7.795, 6.95, 18.308], [1.451, 2.824, 14.399], [5.911, 0.514, 19.968], [7.654, 5.799, 21.927], [7.663, 7.173, 20.454], [4.16, 0.547, 21.924], [2.404, 3.034, 20.17], [9.412, 0.513, 19.964], [2.4, 5.762, 19.972], [3.954, 9.817, 15.757], [9.149, 0.251, 13.995], [2.918, 4.637, 16.492], [5.759, 8.16, 17.159], [0.657, 5.795, 21.932], [2.415, 9.756, 21.556], [7.812, 1.896, 18.241], [9.406, 3.04, 20.162], [1.066, 0.855, 12.702], [7.833, 2.127, 10.155], [4.397, 7.034, 14.864], [6.164, 2.303, 13.751], [1.131, 1.574, 10.748], [3.979, 4.291, 13.903], [5.957, 7.543, 13.744], [4.278, 8.145, 16.224], [9.086, 6.666, 16.01]]}, "structure_after_r2SCAN": {"cell_angstrom": [10.5, 10.5, 27.0], "elements": "Si O Si O O O O O O Si O O Si O O O Si O O O Si O O O Si O O O O O Si O Si Si Si Si Si Si O O O O O Si Si O O O Si O O Si O Si Si O O Si O Si O O O O Si O O O O O Si O O O O Hf O O O O Hf O O Hf O Hf Hf O O O O O Hf O Hf O Hf O Hf Hf Hf O Hf O Hf O Hf O Hf O O Hf O O Hf O Hf O O O O O O Hf Hf Hf Hf O O O O Hf O O O O O O O O O Hf O O O O O Al Mg O Mg Al O", "tags": "110101100111101110000000111110101111000111001001001010011001101110010001122221121222121211112112111212122211222112112211121112211222222211112212111111111", "positions_angstrom": [[7.126, 5.777, 11.483], [1.163, 9.462, 14.463], [9.562, 9.841, 6.3], [0.326, 9.001, 11.881], [8.583, 8.67, 5.692], [8.075, 4.534, 11.119], [2.712, 1.365, 16.29], [3.155, 3.699, 7.855], [9.185, 4.072, 5.595], [3.902, 5.621, 11.197], [1.29, 10.179, 9.741], [2.815, 8.044, 16.664], [7.87, 8.184, 9.48], [2.905, 9.26, 7.587], [3.772, 8.986, 10.052], [5.532, 5.512, 11.387], [2.457, 9.076, 9.126], [1.441, 1.63, 7.29], [7.373, 2.01, 5.774], [2.531, 6.176, 7.305], [7.741, 3.559, 6.226], [5.068, 5.57, 7.584], [2.299, 7.861, 5.364], [6.284, 1.317, 8.046], [4.305, 1.178, 15.884], [1.269, 2.953, 9.52], [9.458, 8.527, 9.579], [2.952, 4.476, 11.747], [7.023, 0.192, 12.64], [8.574, 0.166, 7.317], [6.297, 10.046, 11.375], [7.752, 3.458, 7.882], [3.818, 8.561, 11.624], [6.86, 2.555, 8.935], [4.824, 2.11, 10.862], [7.777, 10.621, 14.102], [7.122, 0.737, 6.789], [2.515, 6.272, 5.687], [0.587, 4.054, 7.31], [2.861, 9.492, 12.494], [3.256, 1.942, 11.21], [3.589, 5.782, 9.635], [2.121, 0.061, 5.386], [1.067, 1.28, 5.722], [1.317, 9.85, 12.912], [4.037, 5.784, 5.21], [10.129, 0.573, 5.387], [1.473, 7.838, 9.596], [3.575, 5.255, 8.139], [0.416, 9.106, 6.811], [7.411, 6.26, 13.046], [7.108, 8.424, 6.39], [7.381, 9.076, 14.545], [5.492, 5.781, 6.024], [1.964, 9.177, 6.261], [7.198, 9.448, 10.214], [5.353, 0.601, 10.669], [1.657, 3.068, 8.027], [7.347, 8.009, 7.95], [8.496, 2.991, 11.413], [7.522, 6.908, 10.39], [6.373, 9.893, 6.231], [3.508, 7.032, 11.915], [10.054, 2.628, 11.662], [0.362, 8.839, 10.265], [0.985, 2.749, 5.012], [1.237, 5.369, 5.139], [5.462, 3.039, 9.666], [6.233, 7.219, 5.758], [6.572, 4.59, 5.698], [0.334, 4.105, 5.71], [5.401, 8.808, 12.08], [0.69, 10.011, 17.51], [2.73, 8.54, 20.066], [0.967, 3.607, 21.881], [4.479, 7.427, 20.352], [6.224, 6.02, 19.867], [10.286, 2.022, 15.928], [8.429, 4.562, 16.863], [7.983, 0.8, 21.818], [6.942, 2.882, 16.774], [4.475, 3.611, 21.879], [0.973, 0.798, 21.824], [4.472, 2.176, 20.354], [7.072, 1.325, 14.986], [0.979, 7.424, 20.359], [9.761, 5.908, 17.712], [7.97, 3.61, 21.877], [6.765, 6.401, 15.764], [7.928, 2.623, 12.889], [0.912, 2.243, 18.208], [8.586, 10.113, 16.878], [9.721, 4.76, 21.454], [5.25, 1.802, 17.013], [6.283, 6.299, 17.824], [2.717, 0.764, 19.869], [9.829, 0.963, 17.702], [0.882, 4.831, 17.305], [8.33, 5.332, 14.846], [2.721, 4.759, 21.454], [1.44, 3.072, 16.444], [6.222, 3.291, 20.059], [1.994, 9.825, 16.189], [4.471, 6.051, 21.82], [0.969, 2.173, 20.352], [4.485, 8.859, 21.881], [7.965, 8.407, 16.402], [0.813, 7.182, 18.241], [6.224, 4.761, 21.448], [7.978, 8.86, 21.879], [6.229, 8.544, 20.057], [4.875, 5.242, 15.386], [9.679, 4.137, 14.24], [9.722, 6.02, 19.873], [2.496, 6.244, 17.716], [5.356, 2.723, 12.262], [9.732, 10.012, 21.45], [9.732, 8.541, 20.065], [6.643, 3.896, 14.876], [4.559, 1.879, 14.437], [5.746, 4.459, 17.277], [0.983, 8.856, 21.886], [4.414, 6.849, 18.18], [3.224, 3.014, 13.045], [10.204, 2.243, 13.729], [7.974, 2.176, 20.348], [6.232, 10.009, 21.449], [8.1, 7.194, 18.207], [1.64, 3.006, 14.32], [6.226, 0.767, 19.867], [7.97, 6.052, 21.826], [7.978, 7.427, 20.353], [4.475, 0.8, 21.822], [2.72, 3.288, 20.069], [9.727, 0.766, 19.862], [2.715, 6.015, 19.871], [4.22, 10.037, 15.784], [9.322, 0.412, 13.923], [3.184, 4.813, 16.417], [6.068, 8.381, 17.078], [0.973, 6.048, 21.831], [2.73, 10.009, 21.454], [8.108, 2.114, 18.159], [9.721, 3.294, 20.06], [1.182, 0.947, 12.689], [7.87, 2.151, 10.154], [4.624, 7.233, 14.86], [6.328, 2.492, 13.729], [1.247, 1.637, 10.773], [4.262, 4.485, 13.824], [6.17, 7.7, 13.712], [4.538, 8.351, 16.224], [9.361, 6.868, 15.894]]}, "run_times": ["melt and quench of 2 cells with the learned potential PET-MAD, 64 runs (153 atoms): 1,910 to 5,342 s each on 4 vCPUs (AMD EPYC, Intel Xeon).", "r²SCAN relaxation, 128 runs (153 atoms): 105 to 599 s each on 16 vCPUs (AMD EPYC, Intel Xeon).", "HSE06 single point, 3 runs (153 atoms): 315 to 392 s each on 16 vCPUs (AMD EPYC)."]}